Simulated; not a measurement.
{"formula": "Gd3NCl6", "space_group": "P-1", "property": "band gap and magnetic moments under pressure", "method": {"name": "r²SCAN, from cells of slightly less and more volume with the shape and atoms relaxed, at 0 K", "program": "dft", "known_error": "In our tests of r²SCAN on nine mostly stiff crystals without moments, the gap's dE/d ln V was on average 1.0 eV from the measured one and its dE/dP 7 meV per GPa, though a soft crystal's error per GPa can be many times that, and those tests say nothing of a magnet's slopes."}, "notes": ["The remaining notes are on the crystal's structure and ground state.", "The gap of a halide in r²SCAN is typically 25 to 35% too narrow, by our tests.", "r²SCAN can choose the wrong magnetic order, or give one to a crystal that really has none."], "caution": "Some of these results are doubtful; see the notes after them.", "values": {"gap_slope_with_pressure_meV_per_GPa": 17.4, "gap_slope_with_log_volume_eV": -0.58, "least_direct_gap_slope_with_log_volume_eV": -0.62, "log_moment_slope_with_log_volume": 0.01, "hydrostatic_bulk_modulus_GPa": 33.6}, "structure": {"cell": {"a": 7.13, "b": 8.183, "c": 9.791, "alpha": 75.6, "beta": 70.98, "gamma": 65.33}, "sites": [["Gd", "2i", 0.2597, 0.0829, 0.1254], ["Gd", "2i", 0.2822, 0.0676, 0.7232], ["Gd", "2i", 0.4108, 0.4114, 0.8152], ["N", "2i", 0.408, 0.1308, 0.8789], ["Cl", "1a", 0, 0, 0], ["Cl", "1c", 0, 0.5, 0], ["Cl", "2i", 0.1653, 0.7618, 0.2886], ["Cl", "2i", 0.1764, 0.7795, 0.7042], ["Cl", "2i", 0.2859, 0.3938, 0.5916], ["Cl", "2i", 0.3017, 0.0818, 0.4096], ["Cl", "2i", 0.4685, 0.3217, 0.1044]], "relaxed_in": "r²SCAN", "starting_structure": "a calculated one from the Materials Project"}, "ground_state": {"method": "r²SCAN", "program": "dft", "energy_above_hull_meV_per_atom": 0, "band_gap_eV": 3.39, "magnetic_order": "antiferromagnetic", "kind_of_order_is_decided_in_this_method": false}, "notes_on_the_results": {"notes": ["With 2% less and more volume (steps of 0.02 in ln V), and the shape and atoms relaxed, in the same magnetic order, the pressure changes by +0.73 and −0.61 GPa, which is a bulk modulus of 33.6 GPa. Each 1% of volume changes a by 0.22%, b by 0.27% and c by 0.42%, and the angles too.", "The r²SCAN gap changes by +12 meV when squeezed and by −11 meV when stretched, so dE/d ln V is −0.58 eV and dE/dP is 17.4 meV per GPa.", "The least direct gap changes by +13 meV when squeezed and by −12 meV when stretched, so its dE/d ln V is −0.62 eV and its dE/dP is 18.5 meV per GPa.", "The integral of the spin density's size, which is 2.13 μB per atom, changes by −0.02% when squeezed and by +0.02% when stretched, so d ln m/d ln V is 0.01.", "A slope of under 1 eV in the volume is within the method's error, so even its sign is unsure.", "The remaining notes are on the crystal's structure and ground state.", "The magnetic order is undecided, since the lowest states are too close to rank with confidence."]}, "run_times": {"this_property": ["r²SCAN relaxation in a fixed cell, 11 runs (20 atoms, 90 k-points, spin-polarised): from 1.7 min (3 steps) to 3.8 min (5 steps) on 16 vCPUs (AMD EPYC), summing to 30 min.", "r²SCAN single point with band energies, 3 runs (20 atoms, 90 k-points, bands at 54 k-points, spin-polarised): 74 to 85 s each on 16 vCPUs (AMD EPYC), summing to 4.0 min.", "Together these used 9.1 vCPU-hours."]}}